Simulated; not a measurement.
{"formula": "C16H18ClNO", "space_group": "P-1", "property": "Bader charges", "method": {"name": "r²SCAN+rVV10, with Bader's analysis of the density", "program": "our DFT code", "known_error": "In our tests on over 100 crystals, our DFT code's and VASP's mean charges of an element differed by 0.01 e in the median, and by about 0.3 e at most, in perchlorates, where our DFT code's match a calculation with all the electrons."}, "notes": ["Sites are numbered by element in the order of the structure's list, and are given only where an element's atoms differ by 0.05 e or more.", "A Bader charge is not an oxidation state: in a salt it's usually smaller, and in an alloy it also counts how the atoms share the space.", "Our own script averages the atoms' charges, and gives any maximum of the density on a bond between two like atoms of a non-metal or metalloid to those atoms.", "The remaining notes are on the crystal's structure and ground state.", "In a crystal of molecules, the gap in r²SCAN+rVV10 was typically 35 to 45% narrower than by G₀W₀ in our tests."], "values": {"mean_charges_e": {"C": 0.14, "H": 0.03, "O": -1.2, "N": -1.32, "Cl": -0.28}, "charges_of_unlike_sites_e": {"C1": 0.0, "C2": 0.02, "C3": 0.05, "C4": 0.44, "C5": -0.03, "C6": 0.0, "C7": 0.37, "C8": 0.03, "C9": 0.08, "C10": -0.05, "C11": -0.04, "C12": 0.0, "C13": 0.03, "C14": 1.01, "C15": 0.36, "C16": -0.01, "H1": 0.0, "H2": 0.06, "H3": 0.05, "H4": 0.0, "H5": 0.01, "H6": 0.0, "H7": 0.07, "H8": 0.02, "H9": 0.02, "H10": 0.05, "H11": 0.05, "H12": 0.02, "H13": 0.03, "H14": 0.06, "H15": 0.05, "H16": 0.03, "H17": 0.01, "H18": 0.03}, "mean_basin_volumes_Å3": {"C": 9.0, "H": 6.7, "O": 20.0, "N": 11.2, "Cl": 29.4}}, "structure": {"cell": {"a": 7.804, "b": 9.264, "c": 9.397, "alpha": 90.12, "beta": 104.21, "gamma": 94.89}, "sites": [["C", "2i", 0.0317, 0.2274, 0.3916], ["C", "2i", 0.0573, 0.1662, 0.1424], ["C", "2i", 0.0689, 0.612, 0.2928], ["C", "2i", 0.0739, 0.6616, 0.4339], ["C", "2i", 0.0759, 0.2728, 0.5419], ["C", "2i", 0.081, 0.3753, 0.8201], ["C", "2i", 0.1374, 0.7369, 0.6688], ["C", "2i", 0.1431, 0.873, 0.8947], ["C", "2i", 0.1437, 0.1583, 0.3075], ["C", "2i", 0.1763, 0.0027, 0.3535], ["C", "2i", 0.2239, 0.2572, 0.6577], ["C", "2i", 0.228, 0.3094, 0.7972], ["C", "2i", 0.2372, 0.7652, 0.8235], ["C", "2i", 0.347, 0.9532, 0.3353], ["C", "2i", 0.3744, 0.6119, 0.5939], ["C", "2i", 0.3874, 0.2968, 0.9222], ["H", "2i", 0.0818, 0.2772, 0.1084], ["H", "2i", 0.0679, 0.9247, 0.2952], ["H", "2i", 0.0824, 0.4156, 0.9288], ["H", "2i", 0.1209, 0.0967, 0.0804], ["H", "2i", 0.1729, 0.9821, 0.8572], ["H", "2i", 0.1968, 0.8744, 1.0138], ["H", "2i", 0.1788, -0.014, 0.4701], ["H", "2i", 0.2443, 0.6635, 0.8838], ["H", "2i", 0.274, 0.2202, 0.3295], ["H", "2i", 0.3343, 0.2015, 0.6401], ["H", "2i", 0.3732, 0.8088, 0.8291], ["H", "2i", 0.3507, 0.2836, 0.0267], ["H", "2i", 0.3621, 0.8364, 0.356], ["H", "2i", 0.36, 0.4973, 0.5634], ["H", "2i", 0.4343, 0.6239, 0.7112], ["H", "2i", 0.4628, 0.6706, 0.5357], ["H", "2i", 0.4813, 0.3933, 0.9333], ["H", "2i", 0.4584, 0.2043, 0.9045], ["O", "2i", 0.4659, 0.0295, 0.3039], ["N", "2i", 0.2028, 0.6696, 0.5642], ["Cl", "2i", 0.2513, 0.5419, 0.2494]], "relaxed_in": "r²SCAN+rVV10", "starting_structure": "a measured one from the Crystallography Open Database"}, "ground_state": {"method": "r²SCAN+rVV10", "program": "our DFT code", "energy_above_hull_meV_per_atom": 181, "magnetic_order": "none"}, "notes_on_the_results": {"notes": ["The remaining notes are on the crystal's structure and ground state.", "Its volume ends 8% smaller than in the measured structure from which it began. The calculation leaves out thermal and zero-point expansion."]}, "run_times": {"this_property": ["Our DFT code, r²SCAN+rVV10 single point with Bader charges (74 atoms, 60 k-points): 35 s on 16 vCPUs (AMD EPYC)."]}}